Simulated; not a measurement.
{"series": "Core levels after adsorption of PH3 on bare HfO₂", "what_changes": "its form and face", "about": "These values are gathered from the members' own records, and the series may have further members that aren't given here. A pair of members is compared in the methods that have both. The methods disagree on it if two put it in opposite orders, each by more than any stated margin, and it's otherwise too close to tell if one is within that margin. Signs are counted likewise. A percentage is null where the mean size is within the margin. Agreement between methods doesn't show that they're right.", "quantities": [{"quantity": "P 2p3/2 binding energy from the clean face's vacuum level, in eV", "methods_and_checks": ["Plane-wave PAW DFT in VASP 6.6.1, as the difference of total energies with and without a core hole, corrected on a surface for the hole's periodic images. Each functional takes the same structure, which r²SCAN+rVV10 in our DFT code relaxed, mostly from a learned potential's proposal. Each element's binding energies are tied to one measured line, so the functionals' agreement on their size shows little, and it's their changes between members that test them. The runs have a frozen core, and on our test molecules r²SCAN's 2p shifts of Al, Si, P and S were on average 6 to 7% larger than all-electron PySCF's, by up to 0.6 eV, and some metals' were off by as large a share or more. A small shift whose initial- and final-state parts nearly cancel can be off by a larger one. A member with unlike atoms of an element gives the sort that its note names. Unless the quantity names an element, that atom can be of another element from one member to the next, as the one that binds comes first. Outside metals each face has its own zero, its vacuum level, so a change of binding energy between faces includes that of their potentials, and spectra wouldn't show it as it stands. Members can differ in their site and coverage, and their own records have the known errors."], "members": [{"member": "bare monoclinic HfO₂(-111)", "note": "2p3/2 of P in PH3, bonded to 3 H, and to Hf of the surface; its sort is unchecked against measurements", "r²SCAN": 136.66, "HSE06": 136.72, "PBEsol": 136.58}, {"member": "bare monoclinic HfO₂(001)", "note": "2p3/2 of P in PH3, bonded to 3 H, and to Hf of the surface; its sort is unchecked against measurements", "r²SCAN": 137.01, "HSE06": 137.08, "PBEsol": 136.92}], "agreement": {"margin": 0.1, "all methods": {"on_each_member's_sign": {"agree": 2, "disagree": 0}, "on_each_pair's_order": {"agree": 1, "disagree": 0}}, "HSE06 against r²SCAN": {"on_each_member's_sign": {"agree": 2, "disagree": 0}, "on_each_pair's_order": {"agree": 1, "disagree": 0}, "mean_difference": 0.065, "mean_absolute_difference_as_percent_of_the_mean_size": 0.0, "mean_absolute_difference_in_changes_between_members_as_percent_of_their_mean_size": 2.9}, "PBEsol against r²SCAN": {"on_each_member's_sign": {"agree": 2, "disagree": 0}, "on_each_pair's_order": {"agree": 1, "disagree": 0}, "mean_difference": -0.085, "mean_absolute_difference_as_percent_of_the_mean_size": 0.1, "mean_absolute_difference_in_changes_between_members_as_percent_of_their_mean_size": 2.9}}}, {"quantity": "shift from free PH3's P bonded to 3 H, in eV", "methods_and_checks": ["Plane-wave PAW DFT in VASP 6.6.1, as the difference of total energies with and without a core hole, corrected on a surface for the hole's periodic images. Each functional takes the same structure, which r²SCAN+rVV10 in our DFT code relaxed, mostly from a learned potential's proposal. Each element's binding energies are tied to one measured line, so the functionals' agreement on their size shows little, and it's their changes between members that test them. The runs have a frozen core, and on our test molecules r²SCAN's 2p shifts of Al, Si, P and S were on average 6 to 7% larger than all-electron PySCF's, by up to 0.6 eV, and some metals' were off by as large a share or more. A small shift whose initial- and final-state parts nearly cancel can be off by a larger one. A member with unlike atoms of an element gives the sort that its note names. Unless the quantity names an element, that atom can be of another element from one member to the next, as the one that binds comes first. Outside metals each face has its own zero, its vacuum level, so a change of binding energy between faces includes that of their potentials, and spectra wouldn't show it as it stands. Members can differ in their site and coverage, and their own records have the known errors."], "members": [{"member": "bare monoclinic HfO₂(-111)", "note": "2p3/2 of P in PH3, bonded to 3 H, and to Hf of the surface; counted from free PH3's P bonded to 3 H; its sort is unchecked against measurements", "r²SCAN": -0.38, "HSE06": -0.32, "PBEsol": -0.46}, {"member": "bare monoclinic HfO₂(001)", "note": "2p3/2 of P in PH3, bonded to 3 H, and to Hf of the surface; counted from free PH3's P bonded to 3 H; its sort is unchecked against measurements", "r²SCAN": -0.03, "HSE06": 0.04, "PBEsol": -0.12}], "agreement": {"margin": 0.1, "all methods": {"on_each_member's_sign": {"agree": 1, "disagree": 0, "too_close_to_tell": 1}, "on_each_pair's_order": {"agree": 1, "disagree": 0}}, "HSE06 against r²SCAN": {"on_each_member's_sign": {"agree": 1, "disagree": 0, "too_close_to_tell": 1}, "on_each_pair's_order": {"agree": 1, "disagree": 0}, "mean_difference": 0.065, "mean_absolute_difference_as_percent_of_the_mean_size": 31.7, "mean_absolute_difference_in_changes_between_members_as_percent_of_their_mean_size": 2.9}, "PBEsol against r²SCAN": {"on_each_member's_sign": {"agree": 1, "disagree": 0, "too_close_to_tell": 1}, "on_each_pair's_order": {"agree": 1, "disagree": 0}, "mean_difference": -0.085, "mean_absolute_difference_as_percent_of_the_mean_size": 41.5, "mean_absolute_difference_in_changes_between_members_as_percent_of_their_mean_size": 2.9}}}, {"quantity": "shift from the substrate's own line, of a surface atom that the species has changed, in eV", "methods_and_checks": ["Plane-wave PAW DFT in VASP 6.6.1, as the difference of total energies with and without a core hole, corrected on a surface for the hole's periodic images. Each functional takes the same structure, which r²SCAN+rVV10 in our DFT code relaxed, mostly from a learned potential's proposal. Each element's binding energies are tied to one measured line, so the functionals' agreement on their size shows little, and it's their changes between members that test them. The runs have a frozen core, and on our test molecules r²SCAN's 2p shifts of Al, Si, P and S were on average 6 to 7% larger than all-electron PySCF's, by up to 0.6 eV, and some metals' were off by as large a share or more. A small shift whose initial- and final-state parts nearly cancel can be off by a larger one. A member with unlike atoms of an element gives the sort that its note names. Unless the quantity names an element, that atom can be of another element from one member to the next, as the one that binds comes first. Outside metals each face has its own zero, its vacuum level, so a change of binding energy between faces includes that of their potentials, and spectra wouldn't show it as it stands. Members can differ in their site and coverage, and their own records have the known errors."], "members": [{"member": "bare monoclinic HfO₂(-111)", "note": "4f7/2 of surface Hf bonded to 6 O, and to P of the species; its sort is unchecked against measurements", "r²SCAN": 0.2, "HSE06": 0.22, "PBEsol": 0.19}, {"member": "bare monoclinic HfO₂(001)", "note": "4f7/2 of surface Hf bonded to 5 O, and to P of the species; its sort is unchecked against measurements", "r²SCAN": -0.05, "HSE06": -0.05, "PBEsol": -0.03}], "agreement": {"margin": 0.1, "all methods": {"on_each_member's_sign": {"agree": 1, "disagree": 0, "too_close_to_tell": 1}, "on_each_pair's_order": {"agree": 1, "disagree": 0}}, "HSE06 against r²SCAN": {"on_each_member's_sign": {"agree": 1, "disagree": 0, "too_close_to_tell": 1}, "on_each_pair's_order": {"agree": 1, "disagree": 0}, "mean_difference": 0.01, "mean_absolute_difference_as_percent_of_the_mean_size": 8.0, "mean_absolute_difference_in_changes_between_members_as_percent_of_their_mean_size": 8.0}, "PBEsol against r²SCAN": {"on_each_member's_sign": {"agree": 1, "disagree": 0, "too_close_to_tell": 1}, "on_each_pair's_order": {"agree": 1, "disagree": 0}, "mean_difference": 0.005, "mean_absolute_difference_as_percent_of_the_mean_size": 12.0, "mean_absolute_difference_in_changes_between_members_as_percent_of_their_mean_size": 12.0}}}]}